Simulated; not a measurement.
{"formula": "MnTiO3", "space_group": "R-3c", "property": "magnetic ground state among collinear orders", "method": {"name": "r²SCAN+U (U = 1.7 eV on Mn and 1.4 eV on Ti)", "program": "dft", "known_error": "On oxides and halides with a U in our tests, it told rightly whether a magnet has a net moment or is an antiferromagnet in 158 of 184, missed measured ordered moments by 0.3 μB on average, and gave an order to 10 of 11 that really have none. Its competing phases and elements may have used any of our builds. Put on one zero, their energies agreed within 0.13 meV per atom in nine of ten, but about one magnetic run in fifty ended in another state."}, "notes": ["The moments are spins alone, and a site's is that within a sphere whose radius is about 0.4 of its atom's shortest bond.", "In our tests on oxides of divalent Mn or Ni, the gap in r²SCAN with a U was mostly too narrow, by up to 1.8 eV."], "caution": "Some of these results are doubtful; see the notes after them.", "structure": {"cell": {"a": 5.254, "c": 13.3}, "sites": [["Mn", "6a", 0, 0, 0.25], ["Ti", "6b", 0, 0, 0], ["O", "18e", 0.3916, 0, 0.25]], "relaxed_in": "r²SCAN+U (U = 1.7 eV on Mn and 1.4 eV on Ti)", "starting_structure": "a calculated one from the Open Quantum Materials Database"}, "values": {"magnetic_order": "antiferromagnetic", "kind_of_order_is_decided_in_this_method": true, "net_moment_μB_per_formula_unit": 0.0, "site_moments_μB": {"Mn": [4.1, -4.1]}, "list_of_orders": [{"order": "the ground state's order (spins opposed in 2/3 of the Mn–Mn pairs at 3.76 Å and 2/3 at 5.26 Å)", "energy_meV_per_magnetic_atom": -12.2}, {"order": "spins opposed in half of the Mn–Mn pairs at 3.76 Å and none at 5.26 Å", "energy_meV_per_magnetic_atom": -11.4}, {"order": "spins opposed in 1/3 of the Mn–Mn pairs at 3.76 Å and 2/3 at 5.26 Å", "energy_meV_per_magnetic_atom": -10.4}, {"order": "spins opposed in half of the Mn–Mn pairs at 3.76 Å and 2/3 at 5.26 Å", "energy_meV_per_magnetic_atom": -8.2}, {"order": "spins opposed in all of the Mn–Mn pairs at 3.76 Å and none at 5.26 Å", "energy_meV_per_magnetic_atom": -4.0}, {"order": "parallel spins", "energy_meV_per_magnetic_atom": 0}]}, "ground_state": {"method": "r²SCAN+U", "program": "dft", "energy_above_hull_meV_per_atom": 75}, "notes_on_the_results": {"notes": ["By their coarse meshes of k-points, the list's energies can be several meV off.", "The crystal lies 75 meV per atom above another structure of this formula, a measured one (COD 9007384) in space group R-3.", "Spins are opposed in 2/3 of the Mn–Mn pairs at 3.76 Å and in 2/3 at 5.25 Å. The spins form alternating (110) layers, 2.6 Å apart.", "This is the lowest state found from six collinear starts. The list's distances and energies, per Mn, are from rougher runs with fewer k-points, on the structure relaxed from parallel spins. With the two compared states relaxed and with the full k-points, this state lies 12.6 meV per Mn below parallel spins.", "In its magnetic order, a distortion strains the crystal by up to 0.2% and shifts atoms by up to 0.02 Å, which is averaged out in the structure that is given. Before that averaging, Mn has 9 O (3 at 2.05 to 2.06 and 6 at 2.71 to 2.77 Å)."]}}